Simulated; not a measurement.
{"formula": "RaMnF6", "space_group": "R-3m", "property": "relaxed structure and formation energy", "method": {"name": "r²SCAN+U (U = 1.7 eV on Mn)", "program": "dft", "known_error": "On oxides and halides with a U in our tests, it missed measured formation enthalpies by 0.03 eV per atom and volumes by 1% on average."}, "notes": ["DFT took every step of the relaxation. No distortion of lower symmetry was looked for, except any that an order of spins or orbitals brings, so the crystal may be unstable against one.", "The values with spin–orbit coupling rest on a further run, with no atom moved and the spins started along c. All the others leave it out.", "The hull is built from a list of measured and predicted phases of these elements, in the same method. Most of those were relaxed by a learned potential and then loosely by DFT, which in a few left the potential's cell as it was.", "The energies of the metals with a U, and of O₂, F₂ and Cl₂, each have a shift that is fitted to measured formation enthalpies.", "In our tests on fluorides of Cr and Co, the method favoured the metal's higher valence by about 0.2 eV per metal atom, which bears on the energy above the hull.", "The formation energy is relative to bcc Ra, Mn's fitted energy and F₂'s fitted energy.", "Nearly all the compounds of Ra from which the hull is built are copies of like elements' compounds, so a missing competing phase is likelier than usual.", "Radium has no stable isotope, so this crystal is radioactive.", "In our tests on five chlorides and bromides, the gap in r²SCAN with a U was up to 1.5 eV too narrow. We have tested no fluoride, whose gap may be several eV too narrow.", "r²SCAN+U can choose the wrong magnetic order, or give one to a crystal that really has none."], "caution": "Some of these results are doubtful; see the notes after them.", "structure": {"cell": {"a": 7.472, "c": 7.243}, "sites": [["Ra", "3a", 0, 0, 0], ["Mn", "3b", 0, 0, 0.5], ["F", "18h", 0.1125, 0.8875, 0.6491]], "relaxed_in": "r²SCAN+U (U = 1.7 eV on Mn)", "before_relaxation": {"source": "a guess, made by putting other elements into another crystal's structure, with its cell estimated from like compounds, by learned potentials and a fit to DFT's volumes", "space_group": "R-3m", "cell": {"a": 7.415, "c": 7.113}, "sites": [["Ra", "3a", 0, 0, 0], ["Mn", "3b", 0, 0, 0.5], ["F", "18h", 0.1145, 0.8855, 0.6542]]}}, "values": {"formation_energy_eV_per_atom": -3.274, "energy_above_hull_meV_per_atom": 0, "band_gap_eV": 3.73, "gap_is_direct": true, "least_direct_gap_eV": 3.73, "density_g_per_cm3": 5.62, "volume_Å3_per_atom": 14.59, "magnetic_order": "ferromagnetic", "kind_of_order_is_decided_in_this_method": false, "net_moment_μB_per_formula_unit": 3.0, "formation_energy_with_spin_orbit_eV_per_atom": -3.272, "band_gap_with_spin_orbit_eV": 3.73, "dimensions_of_bonding": 3, "is_polar": false, "nearest_neighbours_Å": {"Mn–F": 1.81, "Ra–F": 2.86}, "neighbours": {"Ra": "12 F (6 at 2.86 and 6 at 2.93 Å)", "Mn": "6 F at 1.81 Å [MnF₆ octahedron]", "F": "1 Mn at 1.81 Å and 2 Ra at 2.86 and 2.93 Å"}, "shortest_distances_of_other_pairs_Å": {"Ra–Mn": 3.62}, "lowest_mixture_of_other_formulas": [{"formula": "MnF4", "space_group": "I4_1/a", "share_of_atoms": 0.625, "formation_energy_eV_per_atom": -2.434, "structure_is_from": "the Materials Project"}, {"formula": "RaF2", "space_group": "Fm-3m", "share_of_atoms": 0.375, "formation_energy_eV_per_atom": -4.086}], "energy_above_that_mixture_meV_per_atom": -221}, "notes_on_the_results": {"notes": ["Another state ties with parallel spins, which are shown by convention.", "The lowest orders that were compared lie within 1 meV per magnetic atom of each other, so in this method the crystal would order only below about 10 K, if at all, unless other pairs of spins couple more strongly.", "Through its 12 F, Ra shares faces with 2 Mn, edges with 6 Ra, and corners with 6 Mn. Through its 6 F, Mn shares faces with 2 Ra, and corners with 6 Ra.", "Another structure of this formula, one built by analogy with a form of CaMnF₆, in space group R-3, lies 37 meV per atom above the crystal.", "The relaxed crystal is itself among the listed phases, one built by analogy with a form of BaCrF₆.", "The magnetic order is undecided, since the lowest states are too close to rank with confidence.", "The gap depends on the order: in r²SCAN+U and on the same k-points, another state, with opposed spins and no net moment, has a gap that is 0.19 eV wider.", "Occupations of the d shells' natural orbitals, out of 1 for each spin, with U = 1.7 eV on Mn: Mn, majority 0.99 × 3, 0.40 × 2 and minority 0.29 × 2, 0.13 × 3.", "The band gap is direct, at the zone-boundary point k = (0.5, 0.5, 0). Both edges of the gap belong to the majority spin. Here k is in the reciprocal axes of the conventional cell."]}, "run_times": {"relaxation_and_ground_state": ["r²SCAN+U single point, 10 runs: from 11 s (8 atoms, 54 k-points, light settings) to 43 s (8 atoms, 350 k-points, spin-polarised) on 4 vCPUs (Intel Xeon), summing to 4.5 min.", "r²SCAN+U single point (16 atoms, 175 k-points, spin-polarised): 13 s on 16 vCPUs (Intel Xeon).", "r²SCAN+U relaxation (8 atoms, 100 k-points, spin-polarised, 9 steps): 2.0 min on 4 vCPUs (Intel Xeon).", "r²SCAN+U single point with band energies (8 atoms, 350 k-points, bands at 83 k-points, spin-polarised): 21 s on 16 vCPUs (Intel Xeon).", "r²SCAN+U single point with band energies, 2 runs (8 atoms, spin-polarised): 25 s (54 k-points, bands at 11 k-points) and 48 s (350 k-points, bands at 8 k-points) on 4 vCPUs (Intel Xeon).", "r²SCAN+U+SOC single point with band energies (8 atoms, 54 k-points, bands at 11 k-points): 83 s on 4 vCPUs (Intel Xeon).", "Together these used 46 vCPU-minutes."]}}